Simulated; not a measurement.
{"property": "capture of carriers at a defect's level", "host": "α-quartz SiO₂", "formula": "SiO2", "space_group": "P3_221", "defect": "Pd on a site of Si", "symbol": "Pd_Si", "level": "(-1/-2)", "method": "Every value is calculated by DFT, and not measured, in our plane-wave PAW DFT code. Each is under its method's name: the screened hybrid HSE06; DD-r²SCAN, which is r²SCAN with a share of 1/ε∞ = 0.417 of unscreened exact exchange; the middle-range hybrid HISS; or plain r²SCAN, whose gap is too narrow. The cell has 144 sites, on r²SCAN's lattice, with one mean-value k-point and smooth cutoffs centred on 510 eV (HSE06 and HISS) and 540 eV (DD-r²SCAN and r²SCAN). Each charge's start came from a search of many sites, shapes and spins in r²SCAN and HSE06. HSE06 relaxed those starts. To find two states that a downhill path joins, one charge's structure is then given the other charge and relaxed. Each method relaxed both states at those spins, and followed each along the line through the minima, with closed shells kept unpolarised. Lower electronic states were searched for at both minima's structures, and not at the other points. The points take a looser SCF tolerance than the default, which moved a test's energy by under 0.2 meV. Where the carrier leaves its orbital on the defect, the difference of the two curves is extended as a straight line. Levels have Kumagai and Oba's correction (Phys. Rev. B 89, 195205), and count from that method's own band edges. The ions beyond the cell are added, as a second vibration that a point charge displaces, to the relaxation energies, Huang–Rhys factors, light, barriers and cross-sections. Cross-sections follow Alkauskas, Yan and Van de Walle (Phys. Rev. B 90, 075202), on each method's anharmonic curves. All take HSE06's electron–phonon coupling with the bands within 26 meV of the edge, uncorrected for the cell's charge, and a point charge's Sommerfeld factor at HSE06's harmonic mean mass. That analysis is by our own code. There is no spin–orbit coupling, dispersion term, vibrational entropy or narrowing of the gap by vibrations.", "lab_check": {"result": "This kind missed most of the marks that were set before it was compared with measurements. Only its levels passed. The figures are HSE06's, mostly for Si, Ge and GaN, and no gate oxide or silicon nitride was checked.", "levels": "Passed in HSE06 and DD-r²SCAN, and missed in the other two. 55 of 57 were found, and missed by 0.13 eV on average (10% of the gap), and by up to 0.67. DD-r²SCAN's missed by 0.13, HISS's by 0.18 and r²SCAN's by 0.28. Differences within a host missed by 0.14 eV, which is 90% of their mean size, though those over 0.2 eV had the right sign in 93% of pairs. The only three in oxides (Ga₂O₃ and ZnO) were all about 0.4 eV too shallow (34 to 71% of their depth). HSE06's gaps of GaN and AlN are 8% too narrow, and the other hybrids' 5 to 16% too wide. Oxides' gaps may be further off.", "relaxation_energies": "Missed. 20 were too large by 0.17 eV on average (53% of the measured mean), as an offset and not a factor, and the other hybrids' were larger still. In GaN about 0.07 eV of that comes from how the measured ones are defined. Changes within a host were good to 28%, and those over 0.1 eV had the right sign in 96% of pairs. Ten phonon energies were 37% too low, largely as they leave out the ions beyond the cell.", "light": "Missed. All 16 energies were too low, by 0.45 eV on average (17%; DD-r²SCAN's missed by 12% and HISS's by 11%) and by up to 1.3 in ZnO, though changes over 0.2 eV within a host all had the right sign. Ten widths in GaN were within 11% on average, but their order was unreliable.", "cross_sections": "Missed badly. 30 of 44 got a value. The 16 that release under three times their relaxation energy were off by a median factor of 10, and by up to 10⁵. The other 14 were off by a median factor of about 6,000, and by up to 10¹⁰ or more, nearly all too low, as were all 7 at attractive centres.", "barriers": "Missed. The cross-sections' own had a value for only 11, which missed by 0.02 eV on average, or as much as their size. Of the 16 classical barriers on the curves, 8 were under 0.1 eV, and the rest were 0.12 to 2.3 eV. So a high barrier or a small cross-section here doesn't show that the real capture is slow."}, "known_error": "A random sample, of 69 levels of 25 defects, was repeated in HSE06 in a cell about twice as large, at one k-point. In gaps over 2 eV the levels moved by 0.3% of the gap on average, the relaxation energies by 1.5% of their mean and the barriers by 5% of theirs. In narrower gaps those were 1.3%, 7% and 27%, the last mostly in a few cases. Cross-sections typically moved under twofold, but at worst by over 10⁵ (in Ge). By the later, fuller set of those repeats, about one in nine distances between the minima, and one in seven Huang–Rhys factors, moved by 10% or more. Searching 26 crossings in all coordinates changed their barriers by about 20% of their mean, and lowered 5 by over 0.1 eV. In a small cell, VASP's HSE06 repeated 172 sums of the two relaxation energies to 0.3% of their mean in the wider gaps, and to 0.5% in the narrower. In one more it ended in another electronic state, and was 55% higher. A barrier that rests on an extended curve is rough. Searching 47 defects again, with three times the random moves, found a state that was over 0.1 eV lower at 5 of their 154 stable charges (3%), all in oxides.", "definitions": "Q is the mass-weighted distance along the straight line from the higher charge's minimum (x = 0) to the lower's (x = 1). A charge's relaxation energy is its energy at the other's structure above its own minimum. Its phonon energy is from the cell's curvature along Q about that minimum, and its Huang–Rhys factor counts the phonons in its relaxation. A barrier on the curves is the least classical energy at which the two states meet, with the carrier at its band's edge. Tunnelling or a crossing off the line can make a real activation energy far lower, and a repulsive centre's field adds to it. Marcus's is (released − λ)²/4λ, for the mean relaxation energy λ, where the two are within twofold. A capture is inverted if it releases more than the final charge's relaxation energy. Light's energies are vertical ones, between the level and that band's edge. They're given where they lie in the gap and both charges keep the carrier on the defect, and don't show that it glows. A width is at half height, for a Gaussian. It takes one vibration along the line for all those in the cell, and so is narrower than they would give wherever soft and stiff ones both take part. A cross-section is for direct capture by many phonons alone, into one final structure, and is the coefficient over √(3kT/m), with the density-of-states mass. It leaves out capture through excited or hydrogen-like states, other vibrations, Auger capture and light, so a real one can be far larger. The carrier is taken to be in its band, though many oxides trap holes by themselves. A host's atom between the sites, with an empty site beside it, has sometimes just swung aside by about 1 Å, with its bonds whole. A small v is a vacancy.", "notes_with_values_in_HSE06_unless_they_name_another_method": ["Some of these results are doubtful; see the notes after them."], "band_gap_eV": {"HSE06": 7.82, "DD-r²SCAN": 10.58, "HISS": 8.97, "r²SCAN": 6.61}, "level_above_valence_band_eV": {"HSE06": 5.18, "DD-r²SCAN": 6.72, "HISS": 5.73, "r²SCAN": 4.57}, "distance_between_the_minima_u½Å": {"HSE06": 8.66, "DD-r²SCAN": 7.21, "HISS": 7.6, "r²SCAN": 9.64}, "longest_move_of_an_atom_Å": {"HSE06": 0.97, "DD-r²SCAN": 0.51, "HISS": 0.73, "r²SCAN": 1.11}, "part_of_each_relaxation_energy_from_ions_beyond_the_cell_eV": 0.33, "states": [{"charge": -1, "net_spin_μB": 1, "structure_in_HSE06": "One Pd lies 0.40 Å from a 4-fold site of Si, with 4 O at 1.91 to 1.97 Å.", "relaxation_energy_eV": {"HSE06": 1.26, "DD-r²SCAN": 1.27, "HISS": 1.27, "r²SCAN": 1.23}, "phonon_energy_meV": {"HSE06": 15, "DD-r²SCAN": 12, "HISS": 13, "r²SCAN": 17}, "Huang_Rhys_factor": {"HSE06": 63.0, "DD-r²SCAN": 79.0, "HISS": 73.0, "r²SCAN": 56.0}}, {"charge": -2, "net_spin_μB": 0, "structure_in_HSE06": "One O lies between the sites, with 1 Si at 1.55 Å and 1 Pd at 1.96 Å. One Pd lies on a 4-fold site of Si, with 4 O at 1.96 to 1.99 Å. A 2-fold site of O is empty, 1.33 Å from the O and 1.60 Å from the Pd. Those two atoms are 1.96 Å apart.", "relaxation_energy_eV": {"HSE06": 1.31, "DD-r²SCAN": 1.43, "HISS": 1.38, "r²SCAN": 1.22}, "phonon_energy_meV": {"HSE06": 21, "DD-r²SCAN": 20, "HISS": 21, "r²SCAN": 21}, "Huang_Rhys_factor": {"HSE06": 49.0, "DD-r²SCAN": 56.0, "HISS": 54.0, "r²SCAN": 44.0}}], "electron_capture": {"reaction": "Pd_Si(-1) + e⁻ → Pd_Si(-2)", "centre": "repulsive", "energy_released_eV": {"HSE06": 2.64, "DD-r²SCAN": 3.86, "HISS": 3.25, "r²SCAN": 2.04}, "barrier_on_the_curves_eV": {"HSE06": "not found, as the level stops moving", "DD-r²SCAN": "not found, as the level stops moving", "HISS": "not found, as the level stops moving", "r²SCAN": "not found, as the level stops moving"}, "Marcus's_barrier_eV": {"HSE06": 0.36, "DD-r²SCAN": 1.17, "HISS": 0.69, "r²SCAN": 0.14}, "emitted_light_eV": {"HSE06": 1.33, "DD-r²SCAN": 2.44, "HISS": 1.86, "r²SCAN": 0.82}, "its_width_at_0_K_eV": {"DD-r²SCAN": 0.49, "HISS": 0.49}, "absorbed_light_that_frees_the_carrier_eV": {"HSE06": 3.9, "DD-r²SCAN": 5.13, "HISS": 4.52, "r²SCAN": 3.27}, "no_cross_section": "The curves give none."}, "hole_capture": {"reaction": "Pd_Si(-2) + h⁺ → Pd_Si(-1)", "centre": "attractive", "energy_released_eV": {"HSE06": 5.18, "DD-r²SCAN": 6.72, "HISS": 5.73, "r²SCAN": 4.57}, "barrier_rests_on_an_extended_curve_in": "HSE06, DD-r²SCAN, HISS and r²SCAN", "barrier_on_the_curves_eV": {"HSE06": "over 2.5", "DD-r²SCAN": "over 2.5", "HISS": "over 2.5", "r²SCAN": "over 2.5"}, "Marcus's_barrier_eV": {"HSE06": "over 2.5", "DD-r²SCAN": "over 2.5", "HISS": "over 2.5", "r²SCAN": 2.28}, "emitted_light_eV": {"HSE06": 3.92, "DD-r²SCAN": 5.45, "HISS": 4.45, "r²SCAN": 3.34}, "its_width_at_0_K_eV": {"HSE06": 0.53, "DD-r²SCAN": 0.55, "HISS": 0.54, "r²SCAN": 0.51}, "absorbed_light_that_frees_the_carrier_eV": {"HSE06": 6.49, "DD-r²SCAN": 8.15, "HISS": 7.11, "r²SCAN": 5.78}, "doubts_on_the_cross_section": "In HSE06 the capture releases over three times its relaxation energy, where one vibration gives far too little, and other routes usually take over. An attractive centre often captures much faster through its hydrogen-like states.", "direct_multiphonon_cross_section_at_300_K_cm²": {"HSE06": "under 1e-24", "HISS": "under 1e-24", "r²SCAN": "under 1e-24"}, "in_HSE06": {"coupling_eV_per_u½Å": 0.012, "coupling_taken_at": "Pd_Si(-1)", "Sommerfeld_factor_at_300_K": 130.0}}, "agreement_between_methods": {"the_level_lies": {"in the gap's upper half": "HSE06, DD-r²SCAN, HISS and r²SCAN"}, "the_electron's_capture_is": {"inverted": "HSE06, DD-r²SCAN, HISS and r²SCAN"}, "the_hole's_capture_is": {"inverted": "HSE06, DD-r²SCAN, HISS and r²SCAN"}, "range_of_λ_among_the_hybrids_as_percent_of_its_mean": 5}, "atoms_in_HSE06": {"orbital_that_takes_the_carrier": "By Löwdin's projections at x = 0.44 and one k-point, which can make like atoms differ, it has 63% on Pd1 (mostly d), 15% on O4 (mostly p) and 15% on O3 (mostly p), and 0% on the half of the atoms that is furthest from the defect.", "bonds_and_near_distances_that_change_most_Å_from_-1_to_-2": ["O1–Pd1 1.911 → 1.969", "O2–Pd1 1.911 → 1.964", "Si1–O1 1.578 → 1.546", "Si3–O4 1.592 → 1.562", "Si4–O3 1.592 → 1.567", "Si2–O2 1.578 → 1.555"], "columns": "atom | place at x = 0, in Å from the defect's middle | move to x = 1, in Å | moments at x = 0 and 1, in μB | Bader charges likewise", "nearest_atoms": ["Pd1 | 0.00 0.00 0.00 | -0.25 0.39 0.11 | 0.65 0.00 | 1.40 1.03", "O1 | 1.73 0.66 -0.46 | -0.14 -0.03 -0.10 | 0.00 0.00 | -1.40 -1.49", "O2 | -1.44 -1.17 0.46 | -0.39 0.75 0.48 | 0.00 0.00 | -1.40 -1.48", "O3 | -0.11 1.26 1.52 | 0.42 -0.19 0.35 | 0.14 0.00 | -1.35 -1.46", "O4 | -1.03 0.72 -1.52 | -0.05 -0.40 -0.17 | 0.14 0.00 | -1.35 -1.48", "Si1 | 2.48 0.80 -1.85 | -0.08 -0.04 -0.03 | 0.00 0.00 | 3.33 3.32", "Si2 | -1.93 -1.75 1.85 | -0.06 0.18 0.13 | 0.00 0.00 | 3.33 3.32", "Si3 | -2.58 0.58 -1.88 | -0.02 -0.12 -0.15 | 0.01 0.00 | 3.33 3.32", "Si4 | 0.78 2.52 1.88 | 0.16 -0.03 0.13 | 0.01 0.00 | 3.33 3.32", "O5 | -2.80 -0.68 2.68 | -0.08 -0.26 0.51 | 0.00 0.00 | -1.68 -1.68"]}, "curves_in_HSE06": {"columns": "x | Q in u½Å | the cell's energy in eV above its own minimum, of Pd_Si(-1) | of Pd_Si(-2). Brackets mark a point that the curve leaves out, as one charge's electrons are changing their state there or before it, and a dash one that wasn't obtained.", "points": ["-0.79 | -6.84 | 2.610 | 3.256", "-0.61 | -5.29 | 1.421 | 2.206", "-0.43 | -3.75 | 0.631 | 1.546", "-0.29 | -2.53 | 0.254 | 1.242", "0.00 | 0.00 | 0.000 | 0.975", "0.11 | 0.96 | 0.022 | 0.919", "0.22 | 1.92 | 0.074 | 0.851", "0.33 | 2.89 | 0.141 | 0.755", "0.44 | 3.85 | 0.213 | 0.628", "0.56 | 4.81 | 0.291 | 0.474", "0.67 | 5.77 | 0.385 | 0.310", "0.78 | 6.73 | 0.508 | 0.158", "0.89 | 7.70 | 0.682 | 0.044", "1.00 | 8.66 | 0.929 | 0.000", "1.20 | 10.41 | (1.492) | 0.192", "1.35 | 11.69 | – | 0.627", "1.51 | 13.05 | – | 1.418", "1.67 | 14.44 | – | 2.615"]}, "host_crystal": {"primitive_cell_Å": ["4.9192 0.0000 0.0000", "-2.4596 4.2602 0.0000", "0.0000 0.0000 5.4160"], "supercell_matrix": [[-2, 1, 0], [-2, -3, 0], [2, 1, 2]], "nearest_image_Å": 13, "means_over_directions_in_r²SCAN": {"optical_permittivity": 2.4, "static_permittivity": 4.5, "mean_longitudinal_optical_phonon_meV": 124}, "masses_of_one_band_and_valley_in_HSE06": {"electron": {"density_of_states": 0.49, "harmonic_mean": 0.49}, "hole": {"density_of_states": 4.2, "harmonic_mean": 3.0}}}, "notes_on_the_results": {"notes_with_values_in_HSE06_unless_they_name_another_method": ["This Pd_Si(-2) lies 0.11 eV above the lowest that was found at that charge, and so is metastable. The level between the two charges' lowest states is at 5.07 eV from the valence band's edge.", "At the other charge's structure Pd_Si(-2) has a lower electronic state than the one whose values are given: by 0.06 eV in HSE06 (net spin 0 μB), 0.11 eV in DD-r²SCAN (net spin 0 μB), 0.05 eV in HISS (net spin 0 μB) and 0.13 eV in r²SCAN (net spin 0 μB).", "In HSE06, DD-r²SCAN, HISS and r²SCAN the level stops moving along the line before it reaches the conduction band. An excited state, which an extended curve may follow, or other motions could still take it there, so this doesn't show that electrons are captured slowly.", "In HSE06, HISS and r²SCAN an atom moves by over 0.6 Å, so one straight vibration describes the change only roughly.", "In DD-r²SCAN an atom ended over 0.25 Å from its start, so the values are for another structure than HSE06's.", "A level that involves a strongly relaxed state can depend on the cell. "]}, "run_times": ["HSE06 relaxation and search for lower electronic states in our DFT code, 4 runs (144 atoms): 21 to 41 s each on one H200.", "HSE06 in our DFT code: both charges' relaxations, the points of both curves, and the searches for lower electronic states (144 atoms): 183 s on one H200.", "HSE06 relaxation of the perfect supercell, and band edges in the primitive cell, in our DFT code (144 atoms): 15 s on one H200.", "HSE06 electron–phonon couplings with the band edges in our DFT code (144 atoms): 112 s on one H200.", "DD-r²SCAN in our DFT code: both charges' relaxations, the points of both curves, and the searches for lower electronic states (144 atoms): 303 s on one H200.", "DD-r²SCAN relaxation of the perfect supercell, and band edges in the primitive cell, in our DFT code (144 atoms): 14 s on one H200.", "HISS in our DFT code: both charges' relaxations, the points of both curves, and the searches for lower electronic states (144 atoms): 234 s on one H200.", "HISS relaxation of the perfect supercell, and band edges in the primitive cell, in our DFT code (144 atoms): 24 s on one H200.", "r²SCAN in our DFT code: both charges' relaxations, the points of both curves, and the searches for lower electronic states (144 atoms): 585 s on 32 vCPUs (AMD EPYC).", "r²SCAN relaxation of the perfect supercell, and band edges in the primitive cell, in our DFT code (144 atoms): 10 s on 32 vCPUs (AMD EPYC)."]}